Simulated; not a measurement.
{"formula": "CsNdS2", "space_group": "R-3m", "property": "Seebeck coefficient against doping and temperature", "of": {"carriers": "holes"}, "method": {"name": "Boltzmann equation at a constant relaxation time, on r²SCAN's bands with spin–orbit coupling and without rVV10", "program": "VASP 6.6.1 and BoltzTraP2 26.3.1", "known_error": "In our only tests with gaps over 1 eV in r²SCAN, on three oxides and TiCoSb, whose gaps reach 2.2 eV, it fell short of all 14 measured coefficients, typically by a third. Our checks add no k-points between the lines that a note describes, so a value can occasionally be off by several times what they show, above all where many bands cross near an edge, as in a supercell."}, "notes": ["The bands are VASP's, with its own PAW files, since our DFT code can't give spin–orbit coupling with the PAW files that we made to hold 4f in the core. So their gap without the coupling can differ from the ground state's.", "Each mass is that of one parabolic band with as many holes and the same conductivity or Seebeck coefficient.", "The values without an axis are for grains of all orientations side by side.", "While one sign of carrier conducts, the coefficient depends on how the relaxation time changes with energy, and not on its length. The second set of values has scattering in proportion to the density of states, which in doped crystals missed measurements by more, nearly always falling short, and sometimes had the wrong sign.", "Doping only moves the Fermi level in the static crystal's bands, which is crude at 10²¹ per cm³. Phonon drag and polarons are left out, and whether the crystal can be so doped or so heated isn't calculated.", "The remaining notes are on the crystal's structure and ground state.", "Nd is calculated as trivalent, with its 4f electrons held in the core, so their moment and levels are left out. Its PAW file is pslibrary's, regenerated with an added f projector that was set by agreement with VASP.", "The gap in r²SCAN+rVV10 is usually too narrow, but the 4f levels that are left out, above all Pr's and Tb's, can really lie inside a wide gap, and make the real one narrower still."], "structure": {"cell": {"a": 4.206, "c": 24.178}, "sites": [["Cs", "3a", 0, 0, 0], ["Nd", "3b", 0, 0, 0.5], ["S", "6c", 0, 0, 0.2296]], "relaxed_in": "r²SCAN+rVV10", "starting_structure": "a calculated one from the Materials Project"}, "values": {"net_doping_per_cm3": [1e+18, 1e+19, 1e+20, 1e+21], "seebeck_coefficient_microvolt_per_K": {"300 K": [537, 344, 182, 94], "600 K": [702, 504, 316, 165], "900 K": [788, 589, 394, 216]}, "seebeck_coefficient_with_scattering_by_density_of_states_microvolt_per_K": {"300 K": [435, 241, 81, 1], "600 K": [569, 372, 185, 55], "900 K": [658, 460, 267, 109]}, "seebeck_coefficient_by_axis_microvolt_per_K": {"a": {"300 K": [535, 342, 180, 85], "600 K": [694, 497, 308, 158], "900 K": [782, 584, 389, 213]}, "c": {"300 K": [552, 359, 203, 144], "600 K": [753, 555, 366, 199], "900 K": [817, 618, 422, 231]}}, "conductivity_over_relaxation_time_1e18_per_ohm_m_s": {"300 K": [0.025, 0.24, 2.1, 15], "600 K": [0.017, 0.17, 1.6, 13], "900 K": [0.013, 0.13, 1.3, 12]}, "conductivity_over_relaxation_time_by_axis_1e18_per_ohm_m_s": {"a": {"300 K": [0.034, 0.33, 2.9, 19], "600 K": [0.022, 0.22, 2.1, 16], "900 K": [0.017, 0.17, 1.7, 15]}, "c": {"300 K": [0.0072, 0.071, 0.64, 6.7], "600 K": [0.0066, 0.066, 0.66, 6.8], "900 K": [0.0064, 0.064, 0.64, 6.3]}}, "fermi_level_below_the_valence_band_top_eV": {"300 K": [-0.09, -0.03, 0.04, 0.16], "600 K": [-0.27, -0.15, -0.02, 0.12], "900 K": [-0.48, -0.3, -0.12, 0.08]}, "conductivity_mass_in_electron_masses": {"300 K": [1.1, 1.2, 1.3, 1.9], "600 K": [1.7, 1.7, 1.7, 2.1], "900 K": [2.1, 2.1, 2.1, 2.4]}, "seebeck_mass_in_electron_masses": {"300 K": [1.4, 1.4, 1.8, 3.3], "600 K": [2.5, 2.5, 2.7, 3.5], "900 K": [3.2, 3.3, 3.3, 3.7]}, "highest_power_factor_over_relaxation_time_1e10_W_per_m_K2_s": {"300 K": 13, "600 K": 36, "900 K": 56}, "doping_at_that_power_factor_per_cm3": {"300 K": 1e+21, "600 K": 1e+21, "900 K": 1e+21}, "seebeck_coefficient_at_that_power_factor_microvolt_per_K": {"300 K": 94, "600 K": 165, "900 K": 216}, "with_a_coefficient_of_at_least_100_microvolt_per_K": {"highest_power_factor_over_relaxation_time_1e10_W_per_m_K2_s": {"300 K": 12}, "doping_at_that_power_factor_per_cm3": {"300 K": 8e+20}, "seebeck_coefficient_at_that_power_factor_microvolt_per_K": {"300 K": 100}}, "gap_of_these_bands_eV": 2.41}, "ground_state": {"method": "r²SCAN+rVV10", "program": "our DFT code", "energy_above_hull_meV_per_atom": 0, "magnetic_order_without_4f_moments": "none"}, "notes_on_the_results": {"notes": ["The bands have a gap of 2.41 eV, against a gap of 2.46 eV without spin–orbit coupling. The 4f electrons of Nd are held in the core. That leaves out their moments, which would scatter the carriers, and their levels, which may lie in the gap and trap them.", "Within 0.3 eV of their top, the valence bands have maxima at Γ (one valley), at Γ (one valley, 0.06 eV lower) and at Γ (one valley, 0.21 eV lower).", "The sums count the calculated bands' states within 1.2 eV of the band edges, with BoltzTraP2's limit on the Fermi function's argument (fd._FD_XMAX) set to 60. For the second set, our script finds the mean squared velocity at each energy in bins of 0.005 meV, on up to eight randomly shifted k-meshes.", "BoltzTraP2 interpolated the bands from 1,171 k-points that symmetry leaves distinct, and misses further points near the edges by about 1 meV. The crystal's lattice planes lie up to 8.1 Å apart, so each k-point near a band edge was put on a line of 16 across the zone, at right angles to those planes. As a check, the sums were repeated with lines of half as many, and with a Fourier series that is smoother from one line to the next, each time with other random shifts. That changes the given tables of Seebeck coefficients and conductivities by 1% or less, with a coefficient's size taken as at least 86 μV/K and at most 500.", "The highest power factor is sought among the dopings of 10¹⁷ to 10²¹ per cm³ that give the coefficient the carriers' own sign, and leave the Fermi level within 0.5 eV of the gap. At 300, 600 and 900 K it is still rising at one of those limits. At 300 K its coefficient is under 100 μV/K in size, so the carriers' own conduction of heat would leave a poor thermoelectric."]}, "run_times": {"this_property": ["VASP, r²SCAN single point, 2 runs (4 atoms): 18 s (49 k-points, light settings) and 55 s (196 k-points) on 4 vCPUs (AMD EPYC).", "VASP, r²SCAN single point with band energies (4 atoms, 100 k-points, bands at 59 k-points): 85 s on 4 vCPUs (AMD EPYC).", "VASP, r²SCAN+SOC single point with band energies, 7 runs (4 atoms, 100 k-points): from 3.4 min (bands at 48 k-points) to 10 min (bands at 238 k-points) on 16 vCPUs (AMD EPYC), summing to 53 min.", "BoltzTraP2, band interpolation and Boltzmann transport, 3 runs (4 atoms, 4 bands): from 13 s (591 irreducible k-points) to 23 s (1,171 irreducible k-points) on 4 vCPUs (AMD EPYC), summing to 54 s.", "BoltzTraP2, band interpolation and search for valleys (4 atoms, 4 bands, 226 irreducible k-points): 5 s on 4 vCPUs (AMD EPYC).", "Together these used 14 vCPU-hours."]}}